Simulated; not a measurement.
{"series": "Ions by the loss of X from In(NH2)X, in the gas", "what_changes": "the ligand X", "about": "These values are gathered from the members' own records, and the series may have further members that aren't given here. A pair of members is compared in the methods that have both. The methods disagree on it if two put it in opposite orders, each by more than any stated margin, and it's otherwise too close to tell if one is within that margin. Signs are counted likewise. A percentage is null where the mean size is within the margin. Agreement between methods doesn't show that they're right.", "quantities": [{"quantity": "the threshold at 0 K of dissociative attachment, with the electron on what is lost, in eV", "methods_and_checks": ["A threshold is the least energy that an electron has to bring for the parts at rest, with no barrier or resonance calculated, and a negative one means that the step gives out energy. Single points in PySCF, in a triple-zeta basis with diffuse functions (quadruple zeta for CCSD(T)), on ωB97X-D3(BJ) structures, with a shared spin–orbit shift and, unless the value is vertical, zero-point energy. A member may never have been made. Each ion has the lowest form that any start reached. Other isomers weren't searched for, and may lie lower. Thresholds of attachment aren't checked against measurements."], "members": [{"member": "e⁻ + InH(NH2) → In(NH2) + H⁻ (X = H)", "ωB97M-V": 0.33, "PBE0-D3(BJ)": 0.47, "r²SCAN-D4": 0.5, "B2GP-PLYP-D3(BJ)": 0.41, "CCSD(T)": 0.29}, {"member": "e⁻ + InMe(NH2) → In(NH2) + CH3⁻ (X = Me)", "ωB97M-V": 0.76, "PBE0-D3(BJ)": 0.89, "r²SCAN-D4": 0.89, "B2GP-PLYP-D3(BJ)": 0.74, "CCSD(T)": 0.68}, {"member": "e⁻ + InF(NH2) → In(NH2) + F⁻ (X = F)", "ωB97M-V": -0.21, "PBE0-D3(BJ)": -0.11, "r²SCAN-D4": 0.05, "B2GP-PLYP-D3(BJ)": -0.31, "CCSD(T)": -0.25}, {"member": "e⁻ + InCl(NH2) → In(NH2) + Cl⁻ (X = Cl)", "ωB97M-V": -1.31, "PBE0-D3(BJ)": -1.18, "r²SCAN-D4": -1.1, "B2GP-PLYP-D3(BJ)": -1.33, "CCSD(T)": -1.34}, {"member": "e⁻ + In(NH2)2 → In(NH2) + NH2⁻ (X = NH2, amido)", "ωB97M-V": 0.54, "PBE0-D3(BJ)": 0.67, "r²SCAN-D4": 0.71, "B2GP-PLYP-D3(BJ)": 0.48, "CCSD(T)": 0.44}], "agreement": {"margin": 0.05, "all methods": {"on_each_member's_sign": {"agree": 4, "disagree": 0, "too_close_to_tell": 1}, "on_each_pair's_order": {"agree": 10, "disagree": 0}}, "PBE0-D3(BJ) against ωB97M-V": {"on_each_member's_sign": {"agree": 5, "disagree": 0}, "on_each_pair's_order": {"agree": 10, "disagree": 0}, "mean_difference": 0.126, "mean_absolute_difference_as_percent_of_the_mean_size": 20.0, "mean_absolute_difference_in_changes_between_members_as_percent_of_their_mean_size": 1.6}, "r²SCAN-D4 against ωB97M-V": {"on_each_member's_sign": {"agree": 4, "disagree": 0, "too_close_to_tell": 1}, "on_each_pair's_order": {"agree": 10, "disagree": 0}, "mean_difference": 0.188, "mean_absolute_difference_as_percent_of_the_mean_size": 29.8, "mean_absolute_difference_in_changes_between_members_as_percent_of_their_mean_size": 6.1}, "B2GP-PLYP-D3(BJ) against ωB97M-V": {"on_each_member's_sign": {"agree": 5, "disagree": 0}, "on_each_pair's_order": {"agree": 10, "disagree": 0}, "mean_difference": -0.024, "mean_absolute_difference_as_percent_of_the_mean_size": 8.9, "mean_absolute_difference_in_changes_between_members_as_percent_of_their_mean_size": 8.2}, "CCSD(T) against ωB97M-V": {"on_each_member's_sign": {"agree": 5, "disagree": 0}, "on_each_pair's_order": {"agree": 10, "disagree": 0}, "mean_difference": -0.058, "mean_absolute_difference_as_percent_of_the_mean_size": 9.2, "mean_absolute_difference_in_changes_between_members_as_percent_of_their_mean_size": 3.7}}}, {"quantity": "the threshold at 0 K of dissociative ionisation, in eV", "methods_and_checks": ["A threshold is the least energy that an electron has to bring for the parts at rest, with no barrier or resonance calculated, and a negative one means that the step gives out energy. Single points in PySCF, in a triple-zeta basis with diffuse functions (quadruple zeta for CCSD(T)), on ωB97X-D3(BJ) structures, with a shared spin–orbit shift and, unless the value is vertical, zero-point energy. A member may never have been made. Each ion has the lowest form that any start reached. Other isomers weren't searched for, and may lie lower. The check that follows covers only the members that are marked as within it. On 16 measured thresholds of dissociative ionisation (of halomethanes, three hydrides and three carbonyls), ωB97M-V is off by a mean of 0.25 eV (2.1%), which passes the limit of 3% that was set beforehand, as do its trends."], "members": [{"member": "e⁻ + InH(NH2) → In(NH2)⁺ + H + 2 e⁻ (X = H)", "ωB97M-V": 9.0, "PBE0-D3(BJ)": 8.87, "r²SCAN-D4": 9.04, "B2GP-PLYP-D3(BJ)": 8.78, "CCSD(T)": 8.94}, {"member": "e⁻ + InMe(NH2) → In(NH2)⁺ + CH3 + 2 e⁻ (X = Me)", "ωB97M-V": 8.72, "PBE0-D3(BJ)": 8.63, "r²SCAN-D4": 8.61, "B2GP-PLYP-D3(BJ)": 8.55, "CCSD(T)": 8.66}, {"member": "e⁻ + InF(NH2) → In(NH2)⁺ + F + 2 e⁻ (X = F)", "ωB97M-V": 11.03, "PBE0-D3(BJ)": 10.92, "r²SCAN-D4": 11.2, "B2GP-PLYP-D3(BJ)": 10.9, "CCSD(T)": 11.02}, {"member": "e⁻ + InCl(NH2) → In(NH2)⁺ + Cl + 2 e⁻ (X = Cl)", "ωB97M-V": 10.18, "PBE0-D3(BJ)": 10.16, "r²SCAN-D4": 10.33, "B2GP-PLYP-D3(BJ)": 10.04, "CCSD(T)": 10.11}, {"member": "e⁻ + In(NH2)2 → In(NH2)⁺ + NH2 + 2 e⁻ (X = NH2, amido)", "ωB97M-V": 9.11, "PBE0-D3(BJ)": 9.02, "r²SCAN-D4": 9.11, "B2GP-PLYP-D3(BJ)": 8.99, "CCSD(T)": 9.09}], "agreement": {"margin": 0.05, "all methods": {"on_each_member's_sign": {"agree": 5, "disagree": 0}, "on_each_pair's_order": {"agree": 10, "disagree": 0}}, "PBE0-D3(BJ) against ωB97M-V": {"on_each_member's_sign": {"agree": 5, "disagree": 0}, "on_each_pair's_order": {"agree": 10, "disagree": 0}, "mean_difference": -0.088, "mean_absolute_difference_as_percent_of_the_mean_size": 0.9, "mean_absolute_difference_in_changes_between_members_as_percent_of_their_mean_size": 4.1}, "r²SCAN-D4 against ωB97M-V": {"on_each_member's_sign": {"agree": 5, "disagree": 0}, "on_each_pair's_order": {"agree": 10, "disagree": 0}, "mean_difference": 0.05, "mean_absolute_difference_as_percent_of_the_mean_size": 1.0, "mean_absolute_difference_in_changes_between_members_as_percent_of_their_mean_size": 12.2}, "B2GP-PLYP-D3(BJ) against ωB97M-V": {"on_each_member's_sign": {"agree": 5, "disagree": 0}, "on_each_pair's_order": {"agree": 10, "disagree": 0}, "mean_difference": -0.156, "mean_absolute_difference_as_percent_of_the_mean_size": 1.6, "mean_absolute_difference_in_changes_between_members_as_percent_of_their_mean_size": 4.1}, "CCSD(T) against ωB97M-V": {"on_each_member's_sign": {"agree": 5, "disagree": 0}, "on_each_pair's_order": {"agree": 10, "disagree": 0}, "mean_difference": -0.044, "mean_absolute_difference_as_percent_of_the_mean_size": 0.5, "mean_absolute_difference_in_changes_between_members_as_percent_of_their_mean_size": 2.8}}}]}